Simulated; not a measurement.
{"formula": "Sr2MnS2F2", "space_group": "P-4m2", "property": "relaxed structure and formation energy", "method": {"name": "r²SCAN", "program": "dft", "known_error": "On compounds other than oxides and halides in our tests, it missed measured formation enthalpies by 0.06 eV per atom and volumes by 1.6% on average. Its competing phases and elements may have used any of our builds. Put on one zero, their energies agreed within 0.13 meV per atom in nine of ten, but about one magnetic run in fifty ended in another state."}, "notes": ["A learned potential took the relaxation's first steps, and DFT finished it. No distortion of lower symmetry was looked for, except any that an order of spins or orbitals brings, so the crystal may be unstable against one.", "The hull is built from a list of measured and predicted phases of these elements, in the same method. Most of those were relaxed by a learned potential and then loosely by DFT, which in a few left the potential's cell as it was.", "In our tests the cohesive energies of 22 transition metals missed by 0.4 eV per atom on average, and a compound carries its elements' errors in proportion.", "A label such as F1 counts that element's sites, in the structure's order.", "Our list of phases has no other structure of this formula, so none was compared.", "Its gap is called direct or indirect in the zone of the magnetic cell, which is twice as large as the crystal's primitive cell and folds its bands.", "r²SCAN can choose the wrong magnetic order, or give one to a crystal that really has none."], "caution": "Some of these results are doubtful; see the notes after them.", "values": {"formation_energy_eV_per_atom": -2.819, "energy_above_hull_meV_per_atom": 22, "cohesive_energy_eV_per_atom": 4.89, "band_gap_eV": 2.79, "gap_is_direct": false, "least_direct_gap_eV": 2.92, "density_g_per_cm3": 4.03, "volume_Å3_per_atom": 19.54, "magnetic_order": "antiferromagnetic", "kind_of_order_is_decided_in_this_method": true, "net_moment_μB_per_formula_unit": 0.0, "dimensions_of_bonding": 3, "is_polar": false, "nearest_neighbours_Å": {"Mn–S": 2.44, "Sr–F": 2.45}, "neighbours": {"Sr": "4 F at 2.45 Å and 4 S at 3.17 Å [SrF₄S₄ square antiprism]", "Mn": "4 S at 2.44 Å [MnS₄ tetrahedron]", "S": "2 Mn at 2.44 Å (107° apart) and 4 Sr at 3.17 Å", "F1": "4 Sr at 2.45 Å", "F2": "4 Sr at 2.45 Å"}, "shortest_distances_of_other_pairs_Å": {"Sr–Mn": 3.57, "Sr–Sr": 3.92, "Mn–Mn": 3.92}, "lowest_mixture_of_other_formulas": [{"formula": "SrF2", "space_group": "Fm-3m", "share_of_atoms": 0.429, "formation_energy_eV_per_atom": -4.24, "structure_is_from": "the Materials Project"}, {"formula": "MnS", "space_group": "F-43m", "share_of_atoms": 0.286, "formation_energy_eV_per_atom": -1.12, "structure_is_from": "the Materials Project"}, {"formula": "SrS", "space_group": "Fm-3m", "share_of_atoms": 0.286, "formation_energy_eV_per_atom": -2.464, "structure_is_from": "the Materials Project"}], "energy_above_that_mixture_meV_per_atom": 22}, "structure": {"cell": {"a": 3.922, "c": 8.894}, "sites": [["Sr", "2g", 0, 0.5, 0.3348], ["Mn", "1a", 0, 0, 0], ["S", "2g", 0, 0.5, 0.8374], ["F", "1c", 0.5, 0.5, 0.5], ["F", "1d", 0, 0, 0.5]], "relaxed_in": "r²SCAN", "before_relaxation": {"source": "a calculated one from the Open Quantum Materials Database", "space_group": "P-4m2", "cell": {"a": 3.921, "c": 8.827}, "sites": [["Sr", "2g", 0, 0.5, 0.3321], ["Mn", "1a", 0, 0, 0], ["S", "2g", 0, 0.5, 0.8376], ["F", "1c", 0.5, 0.5, 0.5], ["F", "1d", 0, 0, 0.5]]}}, "notes_on_the_results": {"notes": ["Through its 4 S and 4 F, Sr shares faces with 4 Sr, edges with 4 Sr and 2 Mn, and corners with 4 Sr and 4 Mn. Through its 4 S, Mn shares edges with 4 Sr, and corners with 8 Sr and 4 Mn (Mn–S–Mn 107°).", "The formation energy is relative to fcc Sr (ferromagnetic in r²SCAN, unlike the real metal; the moments lower that metal by about 8 meV per Sr atom), antiferromagnetic δ-Mn (lower in r²SCAN than its usual form), orthorhombic S₈ and F₂ molecules.", "The MnS in the mixture lies 45 meV per atom below its usual form, which is in space group Fm-3m (COD 9008675).", "Without a U, the gap in r²SCAN of a compound with moments on an open d shell can be several times too narrow."]}, "run_times": {"relaxation_and_ground_state": ["The learned potential PET-OMat, first guess at the structure, which DFT may not use (7 atoms): 13 s on 4 vCPUs (Intel Xeon).", "r²SCAN single point, 10 runs (spin-polarised): from 8 s (7 atoms, 75 k-points, light settings) to 19 s (14 atoms, 147 k-points) on 4 vCPUs (AMD EPYC), summing to 2.1 min.", "r²SCAN relaxation, 2 runs (spin-polarised, 6 steps): 16 s (7 atoms, 64 k-points) and 23 s (14 atoms, 32 k-points) on 4 vCPUs (AMD EPYC).", "r²SCAN single point with band energies, 2 runs (14 atoms, 147 k-points, spin-polarised): 10 s (bands at 13 k-points) and 17 s (bands at 50 k-points) on 16 vCPUs (AMD EPYC).", "r²SCAN single point with band energies (14 atoms, 147 k-points, bands at 7 k-points, spin-polarised): 30 s on 4 vCPUs (AMD EPYC).", "Together these used 21 vCPU-minutes."]}}